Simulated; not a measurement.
{"formula": "ZrAu6Zn", "space_group": "C2/m", "property": "band gap", "method": {"name": "HSE06, without phonons or spin–orbit coupling", "program": "dft", "known_error": "In our tests HSE06 closed several narrow gaps, of up to 0.3 eV, and an optical one of 0.75 eV. A zero can also be false where the real crystal has a lower symmetry."}, "values": {"band_gap_eV": 0.0, "band_gap_with_spin_orbit_eV": null}, "structure": {"cell": {"a": 9.181, "b": 4.214, "c": 7.994, "beta": 115.13}, "sites": [["Zr", "2a", 0, 0, 0], ["Au", "4i", 0.2356, 0, 0.3755], ["Au", "4i", 0.2536, 0, 0.8713], ["Au", "4i", 0.4924, 0, 0.2576], ["Zn", "2c", 0, 0, 0.5]], "relaxed_in": "r²SCAN", "starting_structure": "a calculated one from the Alexandria database"}, "ground_state": {"method": "r²SCAN", "program": "dft", "energy_above_hull_meV_per_atom": 45, "band_gap_eV": 0.0, "band_gap_with_spin_orbit_eV": 0.0, "magnetic_order": "none"}, "notes_on_the_results": {"notes": ["HSE06 with spin–orbit coupling wasn't run, since so plain a metal would have no gap with it either."]}, "run_times": {"this_property": ["HSE06 single point with band energies (8 atoms, 120 k-points, bands at 8 k-points): 34 s on 16 vCPUs (AMD EPYC)."]}}